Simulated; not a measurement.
{"formula": "V5Pt4Ga", "space_group": "P4/mmm", "property": "relaxed structure and formation energy", "method": {"name": "r²SCAN", "program": "dft", "known_error": "On magnetic metals in our tests, it missed measured formation enthalpies by 0.08 eV per atom and volumes by 2% on average. Its competing phases and elements may have used any of our builds. Put on one zero, their energies agreed within 0.13 meV per atom in nine of ten, but about one magnetic run in fifty ended in another state."}, "notes": ["A learned potential took the relaxation's first steps, and DFT finished it. No distortion of lower symmetry was looked for, except any that an order of spins or orbitals brings, so the crystal may be unstable against one.", "The values with spin–orbit coupling rest on a further run, with no atom moved and the spins started along c. All the others leave it out.", "The hull is built from a list of measured and predicted phases of these elements, in the same method. Most of those were relaxed by a learned potential and then loosely by DFT, which in a few left the potential's cell as it was.", "In our tests the cohesive energies of 22 transition metals missed by 0.4 eV per atom on average, and a compound carries its elements' errors in proportion.", "The states at the Fermi level are averaged over about 0.1 eV.", "A label such as V1 counts that element's sites, in the structure's order.", "The formation energy is relative to bcc V, fcc Pt and α-Ga.", "Our list of phases has no other structure of this formula, so none was compared.", "r²SCAN can give a metal moments that are too large, or that the real one lacks, and can choose the wrong order.", "r²SCAN's large moments on V made several metals' volumes over 5% too large in our tests."], "values": {"formation_energy_eV_per_atom": -0.587, "energy_above_hull_meV_per_atom": 39, "cohesive_energy_eV_per_atom": 5.48, "band_gap_eV": 0.0, "states_at_fermi_level_per_eV_per_atom": 0.59, "unenhanced_sommerfeld_coefficient_mJ_per_K2_per_mol_of_atoms": 1.4, "density_g_per_cm3": 12.88, "volume_Å3_per_atom": 14.24, "magnetic_order": "antiferromagnetic", "kind_of_order_is_decided_in_this_method": true, "net_moment_μB_per_formula_unit": 0.0, "formation_energy_with_spin_orbit_eV_per_atom": -0.583, "band_gap_with_spin_orbit_eV": 0.0, "states_at_fermi_level_with_spin_orbit_per_eV_per_atom": 0.59, "dimensions_of_bonding": 3, "is_polar": false, "nearest_neighbours_Å": {"V–Pt": 2.7, "Ga–Ga": 2.71, "Pt–Pt": 2.71, "V–V": 2.71}, "neighbours": {"V1": "4 V at 2.71 Å and 8 Pt at 2.72 Å [cuboctahedron]", "V2": "8 Pt (4 at 2.70 and 4 at 2.73 Å) and 4 V at 2.71 Å [cuboctahedron]", "V3": "4 V at 2.71 Å, 4 Ga at 2.72 Å and 4 Pt at 2.75 Å [cuboctahedron]", "Pt1": "4 Pt at 2.71 Å and 8 V (4 at 2.72 and 4 at 2.73 Å) [cuboctahedron]", "Pt2": "8 V (4 at 2.70 and 4 at 2.75 Å) and 4 Pt at 2.71 Å [cuboctahedron]", "Ga": "4 Ga at 2.71 Å and 8 V at 2.72 Å [cuboctahedron]"}, "shortest_distances_of_other_pairs_Å": {"Pt–Ga": 3.91}, "lowest_mixture_of_other_formulas": [{"formula": "VPt", "space_group": "Pmma", "share_of_atoms": 0.5, "formation_energy_eV_per_atom": -0.678, "structure_is_from": "the Materials Project"}, {"formula": "VPtGa", "space_group": "P6_3/mmc", "share_of_atoms": 0.3, "formation_energy_eV_per_atom": -0.63, "structure_is_by_analogy": true}, {"formula": "V3Pt", "space_group": "Pm-3n", "share_of_atoms": 0.2, "formation_energy_eV_per_atom": -0.492, "structure_is_from": "the Materials Project"}], "energy_above_that_mixture_meV_per_atom": 39}, "structure": {"cell": {"a": 2.711, "c": 19.384}, "sites": [["V", "1a", 0, 0, 0], ["V", "2g", 0, 0, 0.2], ["V", "2g", 0, 0, 0.4001], ["Pt", "2h", 0.5, 0.5, 0.0999], ["Pt", "2h", 0.5, 0.5, 0.2981], ["Ga", "1d", 0.5, 0.5, 0.5]], "relaxed_in": "r²SCAN", "before_relaxation": {"source": "a calculated one from the Alexandria database", "space_group": "P4/mmm", "cell": {"a": 2.705, "c": 19.472}, "sites": [["V", "1a", 0, 0, 0], ["V", "2g", 0, 0, 0.2007], ["V", "2g", 0, 0, 0.4011], ["Pt", "2h", 0.5, 0.5, 0.1004], ["Pt", "2h", 0.5, 0.5, 0.3006], ["Ga", "1d", 0.5, 0.5, 0.5]]}}, "run_times": {"relaxation_and_ground_state": ["The learned potential PET-OMat, first guess at the structure, which DFT may not use (10 atoms): 8 s on 4 vCPUs (AMD EPYC).", "r²SCAN single point, 24 runs: from 9 s (10 atoms, 242 k-points, light settings) to 41 s (20 atoms, 128 k-points, spin-polarised, light settings) on 4 vCPUs (AMD EPYC), summing to 11 min.", "r²SCAN single point, 14 runs (20 atoms, spin-polarised): from 16 s (128 k-points, light settings) to 33 s (324 k-points) on 16 vCPUs (AMD EPYC), summing to 5.9 min.", "r²SCAN relaxation, 2 runs (10 atoms, 256 k-points, 5 steps): 18 to 19 s each on 4 vCPUs (AMD EPYC).", "r²SCAN relaxation, 3 runs (20 atoms, spin-polarised): from 28 s (169 k-points, 6 steps) to 58 s (126 k-points, 8 steps) on 16 vCPUs (AMD EPYC), summing to 2.0 min.", "r²SCAN single point with band energies (20 atoms, 324 k-points, bands at 101 k-points, spin-polarised): 52 s on 16 vCPUs (AMD EPYC).", "r²SCAN single point with density of states (20 atoms, 81 k-points, 648-point k-mesh for the density of states, spin-polarised): 30 s on 16 vCPUs (AMD EPYC).", "r²SCAN+SOC single point with density of states (20 atoms, 81 k-points, 648-point k-mesh for the density of states): 88 s on 16 vCPUs (AMD EPYC).", "Together these used 3.6 vCPU-hours."]}}